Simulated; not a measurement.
{"property": "core-level binding energies and their shifts (XPS)", "surface": "α-cristobalite SiO₂(101) with 4.9 single silanols per nm²", "species": "What this step leaves on the surface.", "step": "First ligand exchange, on α-cristobalite SiO₂(101) with 4.9 single silanols per nm²: Si(OEt)₄ binds at O–H and loses OEt as EtOH", "equation": "O–H* + Si(OEt)₄ → O–Si(OEt)₃* + EtOH", "notation": "A star marks what is bound to the surface. OEt is ethoxo.", "molecules": ["Si(OEt)₄, tetraethoxysilane (TEOS)", "EtOH, ethanol"], "structure_from": "r²SCAN+rVV10 in our DFT code relaxed it, after a search with a learned potential. In that functional the step's energy is -1.06 eV, where a negative one is downhill. That doesn't show that the step occurs, and the product may have lower forms.", "series": ["Core levels after a step on several surfaces: Si(OEt)₄ binds at X–H and loses OEt as EtOH, changing the surface", "Core levels after a step on α-cristobalite SiO₂(101) with 4.9 single silanols per nm²: M(OEt)₄ binds at O–H and loses OEt as EtOH, changing the central atom M", "Core levels after a step on α-cristobalite SiO₂(101) with 4.9 single silanols per nm²: SiL₄ binds at O–H and loses L as HL, changing the ligand L", "Core levels after a step on α-cristobalite SiO₂(101) with 4.9 single silanols per nm²: a precursor of Si binds at O–H and loses OEt as EtOH, changing the rest of the precursor"], "slab": "The slab was cut from the bulk crystal, with two sheets of tetrahedra. Its lowest layers are held at the bulk's places, and their cut bonds are capped with H. Its top was annealed with the learned potential PET-MAD-S 1.6, and r²SCAN+rVV10 then chose among several forms. Here its cell has 67 O, 33 Si, 30 H and 6 C in all, on 1.63 nm², which makes 0.61 of the added species per nm².", "definition": "A binding energy is the energy that takes one electron out of that atom's core shell, with the other electrons relaxed and the nuclei held, as in the main line of an X-ray photoelectron spectrum (XPS). It counts from the clean face's vacuum level, with the substrate's own lines held where they are on the clean face, as spectra are aligned in practice. A measured spectrum counts from the sample's Fermi level, and so lies several eV lower, so it's the distances between the lines here, the substrate's included, that compare with one. A shift is this line less the other, so that a positive one is a higher binding energy. Its initial-state part is the change in the depth of the shell's Kohn–Sham level without a hole, and its final-state part is the rest, which is negative where the hole is better screened. Satellites, multiplets and vibrations are left out.", "method": "Plane-wave PAW DFT in VASP 6.6.1, in r²SCAN, HSE06 and PBEsol, all on that one structure, with a cutoff of 450 eV, real-space projectors, Gaussian smearing of 0.05 eV, the Γ point, and the Coulomb kernel cut off across the vacuum. The PAW files are O, Si_GW, H and C. Each energy is the difference of two self-consistent total energies, with and without the hole (ΔSCF). The hole is spherical and has no spin, and the rest of the core is frozen. The runs have no spin. The electron leaves the slab. Our own classical correction turns the thin slab, with a hole in every cell, into a thick solid with one hole. It treats the hole as a charge in a layered dielectric (after Komsa and Pasquarello, Phys. Rev. Lett. 110, 095505, 2013), whose permittivity is the slab's own answer to a field in r²SCAN. With a hole the bands' fillings are held, with few or no empty bands, so VASP's warnings of too few bands and of their order are expected. The energy is minimised until a step gains under 3 meV, or for at most 16 steps (twice, if those still gain over 30), in PBEsol from the ground state's orbitals, and then in each other functional from the last one's. That aims at the state which grows out of the ground state, though where the hole pulls an empty level down, electrons can drift into it. Charges are Bader's, from critic2, and count the hole's own. They're only a rough guide to a shift, since a hole makes its atom's basin swell, and the border between two atoms of one element moves easily. So a species' gain of Bader electrons overstates what the hole draws from the slab, most of all where its atom is bonded to the surface. A bond here is a distance within about 0.4 Å of the sum of two covalent radii. For H that is 0.3 Å, so a line's fragment may be named without an H that bridges to the surface.", "scale": "The calculation gives only differences, so each functional is made to match one measured line of each element, which no shift depends on: Si 2p3/2 at 107.1 eV in SiH4 gas (our estimate from the 107.3 eV that Ozaki et al., 2016 give for Si 2p, which we take for the doublet's centre); O 1s at 539.9 eV in H2O gas (as given by Ozaki et al., 2016); C 1s at 290.84 eV in CH4 gas (as given by Wang and Chong, 2025).", "known_errors": "Our lab check was on OH, water and small molecules on oxides, half of them on TiO₂. r²SCAN missed 14 measured shifts between two lines of one element in one sample by 0.30 eV on average, or 11% of their mean size (HSE06 by 0.31 eV and PBEsol by 0.29 eV), and by 1.1 at most, and had the right sign in 14 of the 14 of 0.2 eV or more. It missed 4 distances between lines of unlike elements by 0.34 eV on average, or 0.16% (HSE06 by 0.26 eV and PBEsol by 0.53 eV), and by 0.5 at most. That met our own marks. It had no case like this one, with such a species on this sort of substrate, so these values' errors may be larger. On the molecules by which we chose the PAW files, r²SCAN's shifts differed on average from those of all-electron PySCF, whose whole core relaxes, by 0.18 eV for Si (7%; 6 molecules; 0.11 eV in the final-state part alone), 0.03 eV for O (2%; 8 molecules; 0.05 eV in the final-state part alone) and 0.05 eV for C (1%; 10 molecules; 0.03 eV in the final-state part alone). In tests on a few insulators and semiconductors, a line moved by 0.03 eV on average and 0.16 at most with the holes twice as far apart, at the same coverage (21 holes, in PBEsol); by 0.03 eV on average and 0.10 at most with a thicker slab (9 holes, in PBEsol); by 0.01 eV on average and 0.08 at most with a finer k-mesh (15 holes, in PBEsol); by 0.03 eV on average and 0.13 at most with a cutoff of 600 eV and exact projectors (9 holes, in r²SCAN). Between our thin slabs of one compound, the distance of the substrate's own lines from each other varies by up to about 0.4 eV (0.7 in SrTiO₃). No shift of a surface species from a free molecule was checked against measurements, and such a one also has the error of the face's vacuum level. The lines are for this coverage, and include the field of the species in the other cells. In three PBEsol tests outside metals, a quarter of the coverage moved a line by 0.14 to 0.37 eV, or 14 to 27% of the species' change to the vacuum level. A line also depends on its structure: bonds 0.02 Å shorter moved one molecule's Hf 4f by 0.22 eV.", "substrate": {"about": "Its own lines are of a hole on one atom near the clean slab's middle, which is only 4 Å under its outermost atoms, moved by their initial-state shifts to the mean of that element's atoms there.", "binding_energy_eV": {"Si 2p3/2": {"r²SCAN": 108.64, "HSE06": 108.69, "PBEsol": 108.4}, "O 1s": {"r²SCAN": 537.97, "HSE06": 537.95, "PBEsol": 537.94}}, "electronic_permittivity_in_the_slab's_middle_in_r²SCAN": 2.2, "change_of_the_vacuum_level_from_the_clean_face's_in_r²SCAN_eV": -0.47}, "lines": [{"line": "Si 2p3/2", "atom": "Si1", "which_is": "Si in C6H15O3Si, bonded to 3 O, and to O of the surface", "atoms_like_it_with_itself": 1, "bond_lengths_ang": {"O": [1.61, 1.63, 1.63], "surface O": [1.61]}, "height_over_the_clean_face's_outermost_heavy_atom_ang": 1.2, "binding_energy_eV": {"r²SCAN": 108.27, "HSE06": 108.32, "PBEsol": 108.08}, "shifts": [{"from": "the substrate's own line", "eV": {"r²SCAN": -0.37, "HSE06": -0.37, "PBEsol": -0.32}, "initial-state_part_in_r²SCAN_eV": -0.35, "final-state_part_in_r²SCAN_eV": -0.02}, {"from": "free Si(OEt)4's Si bonded to 4 O", "eV": {"r²SCAN": 0.77, "HSE06": 0.77, "PBEsol": 0.72}, "initial-state_part_in_r²SCAN_eV": 1.34, "final-state_part_in_r²SCAN_eV": -0.57}], "in_r²SCAN": {"bader_charge_without_and_with_the_hole_e": [3.21, 3.45], "species'_gain_of_bader_electrons_with_the_hole": 0.21, "correction_for_the_hole's_images_already_included_eV": 2.19}}, {"line": "O 1s", "atom": "O2", "which_is": "O in C6H15O3Si, bonded to C and Si", "atoms_like_it_with_itself": 3, "bond_lengths_ang": {"C": [1.45], "Si": [1.63]}, "hydrogen_bonds": ["accepted from O, 1.81 Å from the H"], "height_over_the_clean_face's_outermost_heavy_atom_ang": 1.4, "binding_energy_eV": {"r²SCAN": 538.14, "HSE06": 538.12, "PBEsol": 538.22}, "shifts": [{"from": "the substrate's own line", "eV": {"r²SCAN": 0.16, "HSE06": 0.16, "PBEsol": 0.28}, "initial-state_part_in_r²SCAN_eV": 0.23, "final-state_part_in_r²SCAN_eV": -0.07}, {"from": "free Si(OEt)4's O bonded to C and Si", "eV": {"r²SCAN": 0.58, "HSE06": 0.57, "PBEsol": 0.56}, "initial-state_part_in_r²SCAN_eV": 1.26, "final-state_part_in_r²SCAN_eV": -0.68}], "in_r²SCAN": {"bader_charge_without_and_with_the_hole_e": [-1.39, -0.79], "species'_gain_of_bader_electrons_with_the_hole": 0.11, "range_of_the_like_atoms'_initial-state_shifts_from_this_one_eV": [-0.35, 0.04], "correction_for_the_hole's_images_already_included_eV": 2.21}}, {"line": "C 1s", "atom": "C3", "which_is": "C in C6H15O3Si, bonded to 2 H, O and C", "atoms_like_it_with_itself": 3, "bond_lengths_ang": {"H": [1.09, 1.09], "O": [1.44], "C": [1.51]}, "height_over_the_clean_face's_outermost_heavy_atom_ang": 1.8, "binding_energy_eV": {"r²SCAN": 292.2, "HSE06": 292.25, "PBEsol": 292.14}, "shifts": [{"from": "free Si(OEt)4's C bonded to 2 H, O and C", "eV": {"r²SCAN": 0.21, "HSE06": 0.21, "PBEsol": 0.15}, "initial-state_part_in_r²SCAN_eV": 0.77, "final-state_part_in_r²SCAN_eV": -0.56}], "in_r²SCAN": {"bader_charge_without_and_with_the_hole_e": [0.51, -0.53], "species'_gain_of_bader_electrons_with_the_hole": 0.06, "range_of_the_like_atoms'_initial-state_shifts_from_this_one_eV": [-0.03, 0.09], "correction_for_the_hole's_images_already_included_eV": 2.23}}, {"line": "C 1s", "atom": "C4", "which_is": "C in C6H15O3Si, bonded to 3 H and C", "atoms_like_it_with_itself": 3, "bond_lengths_ang": {"H": [1.09, 1.09, 1.09], "C": [1.51]}, "height_over_the_clean_face's_outermost_heavy_atom_ang": 1.4, "binding_energy_eV": {"r²SCAN": 290.35, "HSE06": 290.36, "PBEsol": 290.31}, "shifts": [{"from": "free Si(OEt)4's C bonded to 3 H and C", "eV": {"r²SCAN": -0.08, "HSE06": -0.08, "PBEsol": -0.14}, "initial-state_part_in_r²SCAN_eV": 0.58, "final-state_part_in_r²SCAN_eV": -0.66}], "in_r²SCAN": {"bader_charge_without_and_with_the_hole_e": [0.05, -1.09], "species'_gain_of_bader_electrons_with_the_hole": 0.05, "correction_for_the_hole's_images_already_included_eV": 2.2}}, {"line": "O 1s", "atom": "O5", "which_is": "surface O bonded to Si, and to Si of the species", "atoms_like_it_with_itself": 1, "bond_lengths_ang": {"Si": [1.61], "species Si": [1.61]}, "height_over_the_clean_face's_outermost_heavy_atom_ang": -0.4, "binding_energy_eV": {"r²SCAN": 538.03, "HSE06": 537.99, "PBEsol": 538.01}, "shifts": [{"from": "the substrate's own line", "eV": {"r²SCAN": 0.06, "HSE06": 0.04, "PBEsol": 0.07}, "initial-state_part_in_r²SCAN_eV": 0.09, "final-state_part_in_r²SCAN_eV": -0.03}], "in_r²SCAN": {"bader_charge_without_and_with_the_hole_e": [-1.63, -0.91], "correction_for_the_hole's_images_already_included_eV": 2.07}}], "agreement_of_the_functionals": {"shifts_whose_sign_they_agree_on": 5, "shifts_whose_sign_they_disagree_on": 0, "other_shifts_within_0.1_eV_of_zero_in_one_or_more": 2, "their_mean_span": "0.05 eV, or 17% of the shifts' mean size"}, "clean_face's_top_atoms'_binding_energies_in_r²SCAN_eV": ["O bonded to H and Si, 0.3 Å deep: 538.52", "Si bonded to 4 O, 1.4 Å deep: 108.74", "O bonded to 2 Si, 1.3 Å deep: 538.13", "Si bonded to 4 O, 1.8 Å deep: 108.64", "O bonded to 2 Si, 1.9 Å deep: 538.04", "Si bonded to 4 O, 2.3 Å deep: 108.73", "O bonded to 2 Si, 2.9 Å deep: 537.98", "Si bonded to 4 O, 2.9 Å deep: 108.63"], "structure": {"about": "In Å, with z along the outward normal. The atoms with lines are numbered, and the rest of the species and the slab's nearest atoms follow.", "cell_ang": [[12.857, 0.0, 0.0], [-2.052, 12.692, 0.0], [0.0, 0.0, 22.0]], "atoms": ["Si1 0.00 0.00 0.00", "O2 1.30 -0.95 0.24", "C3 -2.53 -0.77 0.65", "C4 -2.61 -2.23 0.25", "O5 -0.54 -0.07 -1.52", "O -1.19 -0.40 1.02", "H -2.26 -2.87 1.06", "H -2.01 -2.43 -0.64", "H -3.65 -2.49 0.02", "H -3.14 -0.57 1.53", "H -2.88 -0.13 -0.16", "C 2.15 3.24 0.66", "C 1.49 1.98 1.17", "O 0.53 1.53 0.19", "H 2.66 3.06 -0.29", "H 1.42 4.04 0.52", "H 2.90 3.58 1.38", "H 2.23 1.19 1.32", "H 0.97 2.16 2.11", "C 2.39 -2.61 1.59", "C 1.25 -2.34 0.65", "H 2.30 -2.02 2.50", "H 2.41 -3.67 1.86", "H 3.34 -2.37 1.11", "H 1.32 -2.95 -0.24", "H 0.28 -2.52 1.14", "Si -0.54 -0.75 -2.98", "H -0.26 2.79 -0.66", "H 2.70 -0.27 -0.68", "O 3.47 -3.28 -1.44", "H 4.38 -3.09 -1.16", "O 0.08 0.32 -4.03", "O -2.03 -1.19 -3.38", "O 0.33 -2.11 -2.97", "O -0.80 3.48 -1.09", "O 3.40 0.31 -1.01", "O -6.08 -3.04 -1.14", "O -4.50 -1.30 -2.47", "H -5.88 -3.99 -1.10", "O 2.04 1.70 -2.86", "O -0.80 -4.48 -2.47", "O -3.33 1.03 -3.04", "Si 3.42 0.93 -2.49", "O 4.64 1.98 -2.48", "O 0.92 5.08 -2.46", "O 1.73 -4.26 -3.16", "Si -5.78 -2.29 -2.56", "Si 0.89 1.73 -3.99", "Si -3.50 -0.52 -3.47", "Si 0.25 -3.66 -3.41"]}, "run_times": ["the ground state of a slab in VASP, in PBEsol and then r²SCAN and then HSE06, with its answer to a field (136 atoms): 2,033 s on 16 vCPUs (AMD EPYC).", "a core hole of a slab in VASP, in PBEsol and then r²SCAN and then HSE06, 5 runs (136 atoms): 595 to 1,034 s each on 16 vCPUs (AMD EPYC, Intel Xeon)."]}